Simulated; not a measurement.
{"formula": "ZnSnAsP", "space_group": "I2_12_12_1", "property": "surface energy and band edges", "of": {"face": "(0 1 1)", "termination": "half a plane of As, with Zn at 0.60 Å beneath it as cut"}, "method": {"name": "r²SCAN on a slab, with HSE06 for the band edges that are marked so", "program": "dft", "known_error": "In our tests on ten faces, ionisation energies were on average 0.4 eV off in HSE06 and 0.8 in r²SCAN, and up to 1.1 and 1.7 too low (MgO), and seven faces' affinities 0.3 and 0.4 eV off on average, and up to 0.9 and 1.2; the surface energy is untested."}, "notes": ["The band edges are the crystal's own, and leave out the face's states in the gap.", "The cut leaves half of one plane on each side, and a face that ends in a whole plane can have very different values.", "The cut breaks 5.4 Zn–P (2.38 Å), 2.7 Sn–As (2.60 Å) and 2.7 Zn–As (2.46 Å) bonds per nm², for the two new faces together.", "The slab is bare and stoichiometric. A learned potential (PET-OMat) chose its cut and starting positions, from which r²SCAN relaxed it, with its middle held. A reconstruction may have been missed.", "The values leave out spin–orbit coupling."], "caution": "Some of these results are doubtful; see the notes after them.", "values": {"surface_energy_J_per_m2": 0.88, "ionisation_energy_eV": 4.68, "electron_affinity_eV": 3.92, "ionisation_energy_hse06_eV": 4.83, "electron_affinity_hse06_eV": 3.68, "gap_at_face_eV": 0.64, "empty_surface_states_below_conduction_bottom_eV": 0.12, "tensile_surface_stress_averaged_over_directions_N_per_m": 1.5, "outer_atoms_move_out_from_slab_middle_A": {"As": -0.21}}, "structure": {"cell": {"a": 5.737, "b": 5.766, "c": 11.557}, "sites": [["Zn", "4c", 0, 0.25, 0.1164], ["Sn", "4c", 0, 0.25, 0.6236], ["As", "4a", 0.779, 0, 0.25], ["P", "4b", 0.25, 0.0169, 0]], "relaxed_in": "r²SCAN", "starting_structure": "a calculated one, made by putting other elements into a structure from the Materials Project or the Crystallography Open Database and relaxing it with the learned potential PET-OMat", "slab": {"atoms": 64, "thickness_A": 20.6, "surface_cell": {"a": 5.74, "b": 12.92, "gamma": 90.0}}}, "ground_state": {"method": "r²SCAN", "program": "dft", "energy_above_hull_meV_per_atom": 5, "magnetic_order": "none"}, "notes_on_the_results": {"notes": ["Relaxing forms new As–P bonds of 2.45 Å.", "It moves As atoms by up to 1.0 Å, so the values are of a face that has rearranged, and may no longer end as it was cut.", "Another cut of this face gives 0.82 J/m², as the mean of its two sides.", "Another cut of this face, which the learned potential puts about as low or lower, wasn't calculated to the end or failed a check.", "The remaining notes are on the crystal's structure and ground state.", "At its size, the gap in r²SCAN is typically 20 to 40% too narrow, by our tests, and can be under half the real one."]}, "run_times": {"this_property": ["The learned potential PET-OMat, first guess at the structure, which DFT may not use (8 atoms): 8 s on 4 vCPUs (Intel Xeon).", "The learned potential PET-OMat, screening and relaxations of candidate slabs, 4 runs (at most 128 atoms): from 44 s (1 face) to 5.2 min (14 faces) on 16 vCPUs, summing to 8.6 min.", "r²SCAN single point, 34 runs: from 14 s (24 atoms, 12 k-points, cell with vacuum) to 8.8 min (112 atoms, 24 k-points, cell with vacuum) on 16 vCPUs (AMD EPYC), summing to 57 min.", "r²SCAN single point, 7 runs: from 19 s (8 atoms, 140 k-points) to 91 s (16 atoms, 84 k-points) on 4 vCPUs (AMD EPYC), summing to 5.0 min.", "r²SCAN relaxation in a fixed cell, 11 runs (cell with vacuum): from 38 s (24 atoms, 16 k-points, 6 steps) to 2.6 min (64 atoms, 12 k-points, 8 steps) on 16 vCPUs (AMD EPYC), summing to 19 min.", "r²SCAN single point with band energies, 4 runs (64 atoms, cell with vacuum): from 1.9 min to 2.4 min (both of those: 12 k-points, bands at 17 k-points) on 16 vCPUs (AMD EPYC), summing to 8.6 min.", "r²SCAN single point with band energies, 2 runs (8 atoms, bands at 1 k-point): 9 s (75 k-points) and 10 s (5×5×5 k-mesh) on 4 vCPUs (AMD EPYC).", "HSE06 single point with band energies (8 atoms, 75 k-points, bands at 1 k-point): 19 s on 16 vCPUs (AMD EPYC).", "HSE06 single point, 4 runs (cell with vacuum): from 11 min (24 atoms, 12 k-points) to 76 min (48 atoms, 6 k-points) on 16 vCPUs (AMD EPYC), summing to 3.2 h.", "HSE06 single point (48 atoms, 6 k-points, cell with vacuum): 31 min on 32 vCPUs (AMD EPYC).", "Together these used 92 vCPU-hours.", "These runs were for 8 cuts of its faces together."]}}